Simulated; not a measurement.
{"material": "amorphous ZnSnO₃", "defect": "Mn in place of Sn", "method": "These results are calculated by density functional theory, in the hybrid HSE06 unless a key names another functional. The film is modelled by 6 periodic cells, with no surface, which were chosen from 8 for a low energy and a wide gap. First the learned potential PET-MAD-S 1.6 quenched them from the melt at about 60 K/ps, with springs to keep hot anions from pairing. r²SCAN then aged each by keeping whichever of over 100 local disturbances lowered it, and r²SCAN+rVV10 relaxed it to zero stress. Plain r²SCAN then relaxed its atoms once more. Each site is a random Sn atom of a cell. The film only relaxes about the defect, and isn't melted or annealed with it, so an impurity that was there during growth may be bonded otherwise. Our plane-wave PAW DFT code relaxed each charge at fixed volume and spin, first in r²SCAN (500 eV) from distorted starts and from the neighbouring charges' structures, and then in HSE06 (450 eV) from the best of those, and at some sites also from the bond that two holes make in the cell with nothing added, at the k-point (¼, ¼, ¼), with Γ too for the band edges. Spin–orbit coupling and zero-point motion are left out. Charged cells have Kumagai and Oba's correction, and vertical levels that of Gake et al., both in our own code, with the film's dielectric constants from perturbation theory in r²SCAN, at Γ in one to three of its cells. A carrier that is trapped away from the defect gets a point charge of its own, even in a neutral cell. Where such a neutral has one pair and no spin, the defect's point charge is shifted by the dipole of the ions' moves. With a distant carrier the correction is rough, and can be off by more than the error stated below.", "known_error": "In our tests, mostly on vacancies, H and main-group guests in oxides and nitrides, a site's thermodynamic level in HSE06 moved by 0.05 eV in VASP at the same structures (root mean square), by 0.2 in a cell four times as large, and by 0.2 with 60% more starts, which moved a mean of six sites by 0.1. Most hardly moved, and a few by 1 eV or more. Those starts moved HSE06's vertical levels by 0.4 eV, and formation energies in both HSE06 and r²SCAN by 0.2, apart from two sites in Si₃N₄. Where we compared them, HSE06's gaps of such cells lay from about 1.5 eV under measured ones (SiO₂ and AlN) to about 1 over (Nb₂O₅), so whether a level near an edge is in a real film's gap isn't settled.", "check_against_measurements": "In HSE06, eleven vertical levels in amorphous oxides were 0.9 eV from measured absorption, photoemission and detrapping energies (root mean square), which misses our bar of 0.6, though an absorption also has the attraction that these leave out. The error in a change was 1.2 eV, against 2.1 for predicting none. HSE06's thermodynamic levels in two silicate glasses failed against redox potentials in melts: under 80% of pairs were in order, and changes were worse than predicting none. A melt compensates each charge and these cells don't, and the errors follow the defect's charge, by about 1 eV for each unit.", "definitions": "A level is the Fermi level at which two relaxed charges are equal in energy, whatever barrier lies between them. A vertical level keeps the atoms of its first charge, and has no attraction between electron and hole. Each method's edges are its own highest filled and lowest empty levels of the same cell with nothing added. They can be tail states, and they and the film's own traps can lie on the miscoordinated atoms that a fast quench leaves. U is the level at which a charge gains an electron less that at which it loses one. It is given only at sites where every carrier is on or beside the defect, and the spin on the Mn changes in both steps with no bond between anions made or broken, so its mean needn't be the difference of the mean levels. A carrier counts as spread if under about half of it lies in a sphere of 15 atoms' volume. So small a cell can't hold a shallow, hydrogen-like state. A state with no unpaired electron is spin-restricted. Each method has its own state of each charge, which is the lowest that it found before any correction, except that one with a spread carrier has to be 0.7 eV lower to count, and one with a carrier trapped elsewhere 0.5 eV. Charges that weren't tried can be lower, as the film itself can trap further carriers. A bond is any contact within 0.45 Å of the covalent radii's sum that no third atom bridges at over 80°. But two cations, or two anions, that have two N or O neighbours in common count as bonded only if they share a filled orbital near the gap. Formation energies have the Fermi level at the method's own valence edge, and exchange atoms with δ-Mn and grey Sn. They leave out what the glass itself gained, where undoing the defect shows a gain. If the Mn held all the change, its formal valence would be the charge plus 4. An atom's spin or share is that in its Voronoi cell. Where a state lists contacts between the film's cations, two that have an N or O neighbour in common appear only if they share a filled orbital near the gap. A real bond can be missing from that list.", "charges_tried": ["+1", "0", "−1", "−2"], "site": "1 of 6", "place_angstrom": [8.53, 7.08, 2.59], "bonds_of_the_Sn_that_was_there_in_r2scan": "O at 1.96, O at 2.03, O at 2.10, O at 2.12, O at 2.15, O at 2.15 Å", "the_host_cells_atoms_by_number_of_bonds_in_r2scan": {"O": {"2": 1, "3": 37, "4": 25}, "Sn": {"4": 1, "5": 3, "6": 17}, "Zn": {"4": 13, "5": 8}}, "structure_before_relaxing_made_from_the_r2scan_host": {"lattice_angstrom": [[10.799, 0.252, 0.291], [0.252, 10.941, -0.074], [0.291, -0.074, 10.643]], "positions_angstrom": {"O1": [6.51, 0.92, 1.59], "O2": [8.51, 8.46, 8.79], "O3": [3.35, 7.03, 10.05], "O4": [1.83, 7.25, 5.17], "O5": [8.7, 5.5, 8.69], "O6": [9.95, 6.02, 1.6], "O7": [6.91, 10.3, 9.82], "O8": [4.83, 1.74, 10.33], "O9": [7.88, 2.51, 9.58], "O10": [3.38, 1.54, 7.78], "O11": [5.25, 3.6, 7.55], "O12": [9.6, 1.03, 5.96], "O13": [0.93, 9.76, 4.57], "O14": [3.6, 4.59, 0.73], "O15": [1.62, 7.01, 1.68], "O16": [9.94, 3.93, 10.55], "O17": [7.92, 3.6, 6.75], "O18": [5.85, 6.64, 6.92], "O19": [7.98, 9.49, 5.99], "O20": [0.37, 5.46, 3.86], "O21": [3.72, 10.07, 10.21], "O22": [7.04, 3.66, 1.33], "O23": [10.04, 3.41, 4.67], "O24": [1.67, 1.72, 10.28], "O25": [6.2, 4.75, 9.78], "O26": [8.6, 6.66, 6.14], "O27": [9.25, 11.02, 8.39], "O28": [8.6, 8.75, 1.28], "O29": [1.96, 3.29, 6.01], "O30": [10.8, 5.48, 7.01], "O31": [9.49, 2.58, 2.19], "O32": [4.8, 1.53, 5.27], "O33": [3.15, 5.47, 6.84], "O34": [3.21, 10.28, 5.42], "O35": [1.3, 3.38, 1.96], "O36": [5.71, 9.14, 1.21], "O37": [1.4, 10.39, 7.95], "O38": [10.59, 8.8, 6.87], "O39": [5.91, 4.59, 4.98], "O40": [3.18, 5.03, 4.1], "O41": [9.2, 10.91, 3.46], "O42": [5.79, 10.15, 3.89], "O43": [6.98, 7.64, 3.64], "O44": [5.98, 7.48, 9.57], "O45": [0.38, 8.91, 0.02], "O46": [1.98, 4.32, 9.0], "O47": [11.11, 6.68, 9.24], "O48": [5.64, 9.64, 7.41], "O49": [2.97, 8.11, 7.64], "O50": [1.06, 10.74, 1.96], "O51": [4.67, 7.82, 4.86], "O52": [1.94, 1.51, 4.16], "O53": [9.42, 0.45, 0.53], "O54": [4.78, 3.0, 2.86], "O55": [8.41, 5.19, 3.49], "O56": [4.76, 6.61, 2.02], "O57": [3.22, 8.94, 2.57], "O58": [7.09, 2.25, 4.18], "O59": [9.94, 8.42, 3.5], "O60": [6.85, 1.24, 7.35], "O61": [3.83, 0.55, 2.27], "O62": [10.58, 2.77, 7.88], "O63": [7.37, 6.58, 0.84], "Sn64": [2.48, 10.59, 3.38], "Sn65": [10.82, 4.52, 8.84], "Sn66": [9.68, 7.17, 7.73], "Sn67": [8.8, 1.93, 7.72], "Sn68": [8.12, 4.8, 10.51], "Sn69": [9.74, 9.96, 5.19], "Sn70": [7.51, 10.16, 7.87], "Sn71": [2.51, 0.41, 9.1], "Sn72": [6.2, 2.79, 5.97], "Sn73": [8.1, 1.92, 0.8], "Sn74": [10.1, 9.98, 1.9], "Sn75": [10.3, 4.42, 2.87], "Sn76": [1.59, 5.22, 5.44], "Sn77": [5.09, 10.94, 0.46], "Sn78": [5.5, 1.13, 3.38], "Sn79": [1.82, 8.97, 6.3], "Sn80": [7.45, 8.41, 10.55], "Sn81": [4.7, 6.2, 0.04], "Sn82": [5.17, 8.38, 2.98], "Sn83": [4.56, 5.96, 5.49], "Zn84": [5.11, 9.93, 5.66], "Zn85": [2.45, 8.61, 0.64], "Zn86": [6.69, 4.13, 3.25], "Zn87": [0.41, 2.14, 5.58], "Zn88": [4.82, 8.05, 8.12], "Zn89": [9.0, 1.83, 4.1], "Zn90": [2.35, 6.45, 8.49], "Zn91": [0.93, 7.38, 3.45], "Zn92": [10.67, 10.22, 9.44], "Zn93": [3.22, 3.55, 7.62], "Zn94": [0.45, 1.55, 1.29], "Zn95": [11.11, 7.16, 0.51], "Zn96": [2.97, 1.35, 5.91], "Zn97": [5.0, 3.22, 0.96], "Zn98": [6.78, 5.19, 7.82], "Zn99": [5.9, 2.32, 8.89], "Zn100": [7.08, 7.7, 5.61], "Zn101": [2.95, 5.79, 2.3], "Zn102": [2.87, 3.06, 3.32], "Zn103": [9.0, 4.88, 5.54], "Zn104": [2.08, 3.57, 0.09], "Mn105": [8.53, 7.08, 2.59]}}, "gap_in_hse06_ev": 2.4, "gap_in_r2scan_ev": 1.2, "levels": [{"charges": "+1/0", "above_valence_edge_in_hse06_ev": 1.07, "below_conduction_edge_in_hse06_ev": 1.33, "above_valence_edge_in_r2scan_ev": 0.02, "notes_on_hse06": ["Here a carrier lies mainly on the film's atoms beyond the defect's first neighbours at charge +1, in a trap that the film has anyway or that the defect made."]}, {"charges": "0/−1", "above_valence_edge_in_hse06_ev": 1.34, "below_conduction_edge_in_hse06_ev": 1.06, "above_valence_edge_in_r2scan_ev": 1.06}, {"charges": "−1/−2", "above_valence_edge_in_hse06_ev": 3.02, "below_conduction_edge_in_hse06_ev": -0.62, "above_valence_edge_in_r2scan_ev": 2.44, "notes_on_hse06": ["Here it lies above the conduction edge, so charge −2 is at best metastable."]}], "vertical_levels": [{"from_charge": "0", "to_charge": "−1", "above_valence_edge_in_hse06_ev": 2.89, "below_conduction_edge_in_hse06_ev": -0.49, "notes_on_hse06": ["Here it lies within the conduction band."]}, {"from_charge": "−1", "to_charge": "0", "above_valence_edge_in_hse06_ev": 0.05, "below_conduction_edge_in_hse06_ev": 2.36}, {"from_charge": "−2", "to_charge": "−1", "above_valence_edge_in_hse06_ev": 1.41, "below_conduction_edge_in_hse06_ev": 0.99}], "u_by_charge_in_hse06_ev": {"−1": 1.68}, "states_in_hse06": [{"charge": "+1", "unpaired_electrons": 4, "carriers": "some trapped elsewhere in the film", "lowest_of_the_charges_tried_at_fermi_levels": "below 1.07 eV", "formation_energy_in_r2scan_ev": -0.14, "correction_included_in_hse06_ev": 0.13, "bonds_of_the_added_Mn": "O at 1.82, O at 1.90, O at 1.95, O at 2.14, O at 2.25, O at 2.28 Å", "new_bonds_between_anions": ["O15–O57 at 1.44 Å"], "atoms_with_most_spin": [{"atom": "Mn105", "spin": 3.75}], "trapped_pairs": [{"what": "two holes, in a new bond", "mainly_on": [{"atom": "O15", "from_the_added_atom_angstrom": 4.6, "bonds": "O at 1.45, Zn at 2.08, Zn at 2.14, Zn at 2.22 Å"}, {"atom": "O57", "from_the_added_atom_angstrom": 5.7, "bonds": "O at 1.45, Sn at 2.09, Sn at 2.24 Å"}]}], "other_minima": [{"uncorrected_energy_over_this_in_hse06_ev": 0.41, "unpaired_electrons": 2}, {"uncorrected_energy_over_this_in_hse06_ev": 0.42, "unpaired_electrons": 4}], "unpaired_electrons_tried_in_either_method": [0, 2, 4], "starts": {"HSE06": 5, "r²SCAN": 19}, "largest_force_ev_per_angstrom": 0.021, "relaxed_positions_of_atoms_that_moved_over_0.15_angstrom": {"O3": [3.14, 6.83, 10.23], "O6": [10.22, 6.3, 1.79], "O15": [2.29, 7.81, 2.23], "O16": [9.96, 4.18, 10.61], "O20": [0.71, 5.44, 3.71], "O28": [8.74, 8.62, 1.15], "O40": [3.3, 5.03, 4.19], "O43": [7.21, 7.62, 3.51], "O44": [5.81, 7.51, 9.63], "O47": [10.99, 6.74, 9.13], "O51": [4.92, 7.71, 4.84], "O54": [4.67, 2.85, 2.86], "O55": [8.51, 5.24, 3.37], "O57": [3.22, 8.76, 2.8], "O59": [9.99, 8.57, 3.53], "O61": [3.81, 0.32, 2.32], "O63": [7.46, 6.53, 0.7], "Sn82": [5.4, 8.29, 2.99], "Zn85": [2.3, 8.66, 0.17], "Zn91": [0.81, 7.41, 3.62], "Zn95": [10.37, 7.4, 0.27], "Zn101": [3.09, 5.84, 2.46]}}, {"charge": "0", "unpaired_electrons": 3, "carriers": "on or beside the defect", "lowest_of_the_charges_tried_at_fermi_levels": "above 1.07 eV and below 1.34 eV", "formation_energy_in_r2scan_ev": -0.12, "bonds_of_the_added_Mn": "O at 1.80, O at 1.88, O at 1.93, O at 1.94, O at 1.96, O at 2.10 Å", "atoms_with_most_spin": [{"atom": "Mn105", "spin": 2.94}], "other_minima": [{"uncorrected_energy_over_this_in_hse06_ev": 1.77, "unpaired_electrons": 3, "carriers": "some away from the defect"}], "unpaired_electrons_tried_in_either_method": [1, 3], "starts": {"HSE06": 3, "r²SCAN": 10}, "largest_force_ev_per_angstrom": 0.021, "relaxed_positions_of_atoms_that_moved_over_0.15_angstrom": {"O43": [7.15, 7.71, 3.42], "O51": [4.96, 7.74, 4.84], "O55": [8.41, 5.37, 3.39], "Zn100": [7.11, 7.7, 5.42]}}, {"charge": "−1", "unpaired_electrons": 4, "carriers": "on or beside the defect", "lowest_of_the_charges_tried_at_fermi_levels": "above 1.34 eV", "formation_energy_in_r2scan_ev": 0.93, "correction_included_in_hse06_ev": 0.19, "bonds_of_the_added_Mn": "O at 1.83, O at 1.89, O at 1.96, O at 2.06, O at 2.21, O at 2.50 Å", "atoms_with_most_spin": [{"atom": "Mn105", "spin": 3.77}], "unpaired_electrons_tried_in_either_method": [0, 2, 4], "starts": {"HSE06": 1, "r²SCAN": 13}, "largest_force_ev_per_angstrom": 0.028, "relaxed_positions_of_atoms_that_moved_over_0.15_angstrom": {"O6": [9.8, 6.05, 1.64], "O13": [0.94, 9.92, 4.71], "O28": [8.62, 8.59, 1.33], "O59": [10.03, 8.57, 3.58], "O63": [7.22, 6.51, 0.76], "Zn95": [10.93, 7.19, 0.56], "Mn105": [8.42, 6.95, 2.56]}}, {"charge": "−2", "unpaired_electrons": 5, "carriers": "on or beside the defect", "formation_energy_in_r2scan_ev": 3.37, "correction_included_in_hse06_ev": 0.58, "bonds_of_the_added_Mn": "O at 1.97, O at 2.20, O at 2.21, O at 2.23, O at 2.27, O at 2.32 Å", "atoms_with_most_spin": [{"atom": "Mn105", "spin": 4.62}], "other_minima": [{"uncorrected_energy_over_this_in_hse06_ev": 0.37, "unpaired_electrons": 3, "carriers": "some away from the defect"}], "unpaired_electrons_tried_in_either_method": [1, 3, 5], "starts": {"HSE06": 2, "r²SCAN": 13}, "largest_force_ev_per_angstrom": 0.017, "relaxed_positions_of_atoms_that_moved_over_0.15_angstrom": {"O5": [8.86, 5.52, 8.83], "O6": [9.68, 5.8, 1.36], "O9": [7.78, 2.27, 9.5], "O15": [1.49, 6.91, 1.65], "O16": [9.81, 3.64, 10.43], "O25": [6.39, 4.8, 9.79], "O26": [8.57, 6.57, 6.31], "O28": [8.72, 8.71, 1.17], "O43": [6.86, 7.57, 3.73], "O51": [4.49, 7.83, 4.85], "O59": [10.01, 8.56, 3.52], "O63": [7.12, 6.66, 0.85], "Sn68": [8.31, 5.0, 10.74], "Sn81": [4.88, 6.22, 0.06], "Zn95": [10.86, 7.2, 0.57]}}]}